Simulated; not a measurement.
{"formula": "YRh3Sn2", "space_group": "P6/mmm", "property": "electric field gradients and quadrupole couplings", "method": {"name": "r²SCAN", "program": "dft", "known_error": "In our tests on 74 crystals, 83 quadrupole couplings of various elements lay typically 10% from the measured ones, and within 25% four times in five, though small ones can be far off."}, "notes": ["The gradients are for atoms at rest. Vzz is the tensor's principal value of largest size.", "Spin–orbit coupling is left out, which can move the gradients at and beside Sn. In our tests it moved some heavy elements' by next to nothing, and Bi's in Bi₂Se₃ by over half."], "caution": "Some of these results are doubtful; see the notes after them.", "structure": {"cell": {"a": 5.733, "c": 4.075}, "sites": [["Y", "1a", 0, 0, 0], ["Rh", "3g", 0.5, 0, 0.5], ["Sn", "2c", "1/3", "2/3", 0]], "relaxed_in": "r²SCAN", "starting_structure": "a calculated one from the Alexandria database"}, "values": {"sites": {"Y": {"Vzz_1e21_V_per_m2": 2.48, "asymmetry": 0.0}, "Rh": {"Vzz_1e21_V_per_m2": 4.27, "asymmetry": 0.04, "Vzz_axis": "along c"}, "Sn": {"Vzz_1e21_V_per_m2": -16.9, "asymmetry": 0.0}}}, "ground_state": {"method": "r²SCAN", "program": "dft", "energy_above_hull_meV_per_atom": 89, "magnetic_order": "none"}, "notes_on_the_results": {"notes": ["By Löwdin's projections, Rh's d orbitals hold 8.48 electrons, and dxy + dx²−y² − (dxz + dyz)/2 − dz² is −0.04, with z along the axis of Vzz. These counts move charge from anions to cations, so they compare only between sites with like neighbours, and to about 0.03 electron. A positive imbalance makes Vzz more positive, but uneven p orbitals, which aren't counted, often outweigh it.", "At Y and Sn, a coarser mesh of k-points may change the gradient by up to a quarter, or by 0.04 × 10²¹ V/m² where it is small."]}, "run_times": {"this_property": ["r²SCAN single point with electric field gradients, 2 runs (6 atoms): 26 s (1,936 k-points) and 50 s (3,920 k-points) on 4 vCPUs (Intel Xeon).", "r²SCAN single point (6 atoms, 972 k-points): 20 s on 4 vCPUs (Intel Xeon).", "Together these used 6.4 vCPU-minutes."]}}